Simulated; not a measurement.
{"formula": "Na2ZrCl6", "space_group": "R-3", "property": "one free layer's structure and bands, and the energy to peel it off the crystal", "method": {"name": "r²SCAN+rVV10, with HSE06 for the gap that is marked so", "program": "dft", "known_error": "In our tests its exfoliation energies lay within the wide scatter of measurements for three crystals and 35% under the one measurement for a fourth, the gaps of 11 monolayers were on average a fifth narrower than tunnelling spectra give on a substrate (which itself narrows them), and the ionisation energies of three dichalcogenides were within 0.15 eV of the usual values on a substrate, so that with the narrow gaps their affinities came out 0.4 to 0.6 eV too large, while wide-gap BN's ionisation energy was 1.5 eV too small. Those tests were all without HSE06."}, "notes": ["The layer's values leave out spin–orbit coupling.", "The shortest contact between the crystal's layers is Cl–Cl.", "The layer was relaxed with about 14 Å of vacuum between its images, keeping its symmetry, and wasn't tested for distortions or unstable vibrations. Its cell is converged to about 0.3% by its stress, with any steps made between relaxations in fixed cells.", "The space group and the ground state are the bulk crystal's, as are the sizes of the errors in the later notes, though their warnings about the method hold for the layer too.", "The remaining notes are on the crystal's structure and ground state.", "The gap of a halide in r²SCAN+rVV10 is typically 25 to 35% too narrow, by our tests."], "caution": "Some of these results are doubtful; see the notes after them.", "structure": {"free_layer": {"layer_group_in_its_standard_setting": "p-31m", "cell": {"a": 6.793, "b": 6.793, "gamma": 120.0}, "columns": ["element", "x", "y", "height_Å"], "atoms": [["Na", 0.3333, 0.6667, 0.0], ["Na", 0.6667, 0.3333, 0.0], ["Zr", 0.0, 0.0, 0.0], ["Cl", 0.0, 0.2996, -1.419], ["Cl", 0.2996, 0.0, -1.419], ["Cl", 0.7004, 0.7004, -1.419], ["Cl", 0.0, 0.7004, 1.419], ["Cl", 0.2996, 0.2996, 1.419], ["Cl", 0.7004, 0.0, 1.419]], "relaxed_in": "r²SCAN+rVV10"}, "bulk_crystal": {"cell": {"a": 6.793, "c": 17.24}, "sites": [["Na", "6c", 0, 0, 0.3252], ["Zr", "3a", 0, 0, 0], ["Cl", "18f", -0.0149, 0.2922, 0.9179]], "relaxed_in": "r²SCAN+rVV10", "starting_structure": "a calculated one, made by putting other elements into a structure from the Materials Project or the Crystallography Open Database and relaxing it with the learned potential PET-OMat"}}, "values": {"exfoliation_energy_meV_per_Å2": 9.7, "exfoliation_energy_meV_per_atom": 43, "layer_band_gap_eV": 4.31, "layer_gap_is_direct": true, "layer_valence_top_at": "M", "layer_conduction_bottom_at": "M", "layer_band_gap_hse06_eV": 5.22, "layer_ionisation_energy_eV": 8.56, "layer_electron_affinity_eV": 4.26, "layer_magnetic_order": "none", "layer_thickness_between_outermost_nuclei_Å": 2.84, "layer_strain_when_freed_percent": 0.0, "layer_spacing_in_the_crystal_Å": 5.75, "shortest_contact_between_layers_Å": 3.68}, "ground_state": {"method": "r²SCAN+rVV10", "program": "dft", "energy_above_hull_meV_per_atom": 0, "magnetic_order": "none"}, "notes_on_the_results": {"notes": ["Where the edges lie is less sure than the gap, since other valleys may come close.", "In HSE06, by the DFT code, at the same positions and without spin–orbit coupling, the layer's gap is 5.22 eV, direct or nearly so. The crystal's gap in HSE06 is 4.91 eV."]}, "run_times": {"this_property": ["r²SCAN+rVV10 single point, 10 runs (9 atoms): from 7 s to 18 s (both of those: 80 k-points) on 4 vCPUs (Intel Xeon), summing to 2.1 min.", "r²SCAN+rVV10 relaxation in a fixed cell, 2 runs (9 atoms, 16 k-points, cell with vacuum): 14 s (4 steps) and 20 s (5 steps) on 4 vCPUs (Intel Xeon).", "r²SCAN+rVV10 single point with band energies, 2 runs (9 atoms, 16 k-points, cell with vacuum): 4 s (bands at 30 k-points) and 7 s (bands at 28 k-points) on 16 vCPUs.", "HSE06 single point with band energies, 2 runs (9 atoms): 11 s (3×3×3 k-mesh, bands at 1 k-point) and 25 s (12 k-points, bands at 4 k-points, cell with vacuum) on 16 vCPUs (Intel Xeon).", "Together these used 23 vCPU-minutes."]}}